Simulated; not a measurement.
{"formula": "Ba3ZrF10", "space_group": "Cmcm", "property": "refractive index and optical absorption", "method": {"name": "r²SCAN by independent particles, moved to HSE06's gap, without excitons, local fields, phonons or spin–orbit coupling", "program": "dft", "known_error": "In our tests on 54 crystals with direct gaps over 1.2 eV, it missed the refractive index measured below the gap by 3% on average, while Abbe numbers were about a quarter too high, and absorption near the edge was often only half the measured."}, "notes": ["The onsets rest on HSE06's gap, which is too narrow in such halides, and leave out excitons, which lower a real edge and so take back part of that error. In our tests on five, that gap lay from 1.5 eV under the measured edge of absorption to 0.3 above it.", "Coordinates of k are in the reciprocal axes of the conventional cell.", "The remaining notes are on the crystal's structure and ground state.", "The gap of a halide in r²SCAN is typically 25 to 35% too narrow, by our tests."], "structure": {"cell": {"a": 10.989, "b": 13.303, "c": 6.093}, "sites": [["Ba", "4c", 0, 0.1116, 0.25], ["Ba", "8g", 0.2139, 0.3882, 0.25], ["Zr", "4c", 0, 0.6795, 0.25], ["F", "8e", 0.1386, 0, 0], ["F", "8f", 0, 0.3979, 0.0404], ["F", "8g", 0.1628, 0.5955, 0.25], ["F", "16h", 0.1171, 0.2313, 0.5399]], "relaxed_in": "r²SCAN", "starting_structure": "a calculated one from the Materials Project"}, "values": {"refractive_index_at_long_wavelengths": 1.55, "electronic_permittivity": 2.4, "refractive_index_at_589_nm": 1.56, "refractive_index_at_589_nm_by_polarisation": {"along a": 1.56, "along b": 1.55, "along c": 1.57}, "birefringence_at_long_wavelengths": 0.02, "birefringence_at_589_nm": 0.021, "abbe_number": 91, "onset_of_direct_absorption_at_1_per_μm_eV": 8.38, "onset_above_band_gap_eV": 0.1, "onset_of_direct_absorption_at_10_per_μm_eV": 9.52, "direct_absorption_at_589_nm_per_μm": 0, "efficiency_of_an_ideal_solar_cell_0.5_μm_thick_by_direct_absorption_percent": 0.0}, "ground_state": {"method": "r²SCAN", "program": "dft", "energy_above_hull_meV_per_atom": 3, "magnetic_order": "none"}, "notes_on_the_results": {"notes": ["Every transition is moved up by 1.56 eV, which makes the least direct gap 8.28 eV, as in HSE06. That is also its band gap.", "The transition across r²SCAN's least direct gap, at the zone-boundary point k = (0, 1, 0), is forbidden or nearly so: its Kane energy 2|p|²/m is under 0.01 eV. The first transition at that point whose mean Kane energy is 1 eV or more lies 1.21 eV higher.", "Some polarisation reaches 1 per μm at 8.35 eV, and at 8.64 eV all of them do, a spread of 0.29 eV. By axis, it is first reached at 8.45 eV along a, 8.59 eV along b and 8.35 eV along c.", "Up to 15 eV, the mean ε₂, smoothed by 0.1 eV, has peaks of 0.70 at 9.7 eV and 4.1 at 11.9 eV."]}, "run_times": {"this_property": ["HSE06 single point with band energies (28 atoms, 3×3×3 k-mesh, bands at 6 k-points): 31 s on 16 vCPUs (AMD EPYC).", "r²SCAN single point with independent-particle optics (28 atoms, 48 k-points, 12-point k-mesh for the optics, 257 bands, k·p interpolation between the k-points): 3.3 min on 4 vCPUs (AMD EPYC).", "r²SCAN single point with independent-particle optics (28 atoms, 48 k-points, 1 k-point for the optics, 107 empty bands): 55 s on 4 vCPUs (AMD EPYC).", "Together these used 25 vCPU-minutes."]}}